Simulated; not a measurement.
{"formula": "Sc4SnGe2", "space_group": "I-42d", "property": "relaxed structure and formation energy", "method": {"name": "r²SCAN", "program": "dft", "known_error": "On alloys and other crystals with few anions or none in our tests, it missed measured formation enthalpies by 0.05 eV per atom and volumes by 1.5% on average. Its competing phases and elements may have used any of our builds. Put on one zero, their energies agreed within 0.13 meV per atom in nine of ten, but about one magnetic run in fifty ended in another state."}, "notes": ["A learned potential took the relaxation's first steps, and DFT finished it. No distortion of lower symmetry was looked for, except any that an order of spins or orbitals brings, so the crystal may be unstable against one.", "The values with spin–orbit coupling rest on a further run, with no atom moved. All the others leave it out.", "The hull is built from a list of measured and predicted phases of these elements, in the same method. Most of those were relaxed by a learned potential and then loosely by DFT, which in a few left the potential's cell as it was.", "In our tests the cohesive energies of 22 transition metals missed by 0.4 eV per atom on average, and a compound carries its elements' errors in proportion.", "The states at the Fermi level are averaged over about 0.1 eV.", "The formation energy is relative to hcp Sc (ferromagnetic in r²SCAN, unlike the real metal; the moments lower that metal by about 40 meV per Sc atom), grey Sn and diamond Ge.", "Our list of phases has no other structure of this formula, so none was compared.", "r²SCAN puts grey tin, the reference for Sn, about 0.1 eV per atom too far below white tin, the metal (against the real difference in Mehl et al., arXiv:2010.07168). So a metal's formation energy can be about 0.1 eV too high for each Sn atom, as our fit to measured intermetallics also finds, with a wide scatter. That changes its energy above the hull only where elemental Sn is a competing phase."], "values": {"formation_energy_eV_per_atom": -0.836, "energy_above_hull_meV_per_atom": 29, "cohesive_energy_eV_per_atom": 4.71, "band_gap_eV": 0.0, "states_at_fermi_level_per_eV_per_atom": 0.16, "unenhanced_sommerfeld_coefficient_mJ_per_K2_per_mol_of_atoms": 0.37, "density_g_per_cm3": 4.93, "volume_Å3_per_atom": 21.37, "magnetic_order": "none", "formation_energy_with_spin_orbit_eV_per_atom": -0.837, "band_gap_with_spin_orbit_eV": 0.0, "states_at_fermi_level_with_spin_orbit_per_eV_per_atom": 0.16, "dimensions_of_bonding": 3, "is_polar": false, "nearest_neighbours_Å": {"Sc–Ge": 2.73, "Sc–Sn": 2.87}, "neighbours": {"Sc": "4 Ge at 2.73 to 3.05 Å, 2 Sn at 2.87 and 3.06 Å and 5 Sc at 3.19 to 3.65 Å", "Sn": "8 Sc (4 at 2.87 and 4 at 3.06 Å)", "Ge": "8 Sc at 2.73 to 3.05 Å"}, "shortest_distances_of_other_pairs_Å": {"Sn–Ge": 3.93, "Ge–Ge": 3.96}, "lowest_mixture_of_other_formulas": [{"formula": "Sc4Ge3", "space_group": "I-43d", "share_of_atoms": 0.444, "formation_energy_eV_per_atom": -0.928, "structure_is_from": "OQMD"}, {"formula": "Sc5Sn2Ge2", "space_group": "Cmce", "share_of_atoms": 0.429, "formation_energy_eV_per_atom": -0.832, "structure_is_from": "Alexandria"}, {"formula": "Sc5Sn3", "space_group": "P6_3/mcm", "share_of_atoms": 0.127, "formation_energy_eV_per_atom": -0.753, "structure_is_from": "the Materials Project"}], "energy_above_that_mixture_meV_per_atom": 29}, "structure": {"cell": {"a": 8.465, "c": 8.351}, "sites": [["Sc", "16e", 0.0709, 0.1745, 0.3133], ["Sn", "4a", 0, 0, 0], ["Ge", "8d", 0.3706, 0.25, 0.125]], "relaxed_in": "r²SCAN", "before_relaxation": {"source": "a calculated one from the Alexandria database", "space_group": "I-42d", "cell": {"a": 8.482, "c": 8.366}, "sites": [["Sc", "16e", 0.0715, 0.1736, 0.3132], ["Sn", "4a", 0, 0, 0], ["Ge", "8d", 0.3692, 0.25, 0.125]]}}, "notes_on_the_results": {"notes": ["No lower state came from starting with parallel spins.", "It has no gap, as the valence and conduction bands overlap, by at least 0.22 eV.", "With spin–orbit coupling it has no gap, as the valence and conduction bands overlap by at least 0.22 eV. Without it there is none, as they overlap by at least 0.22 eV. The two overlaps come from different k-points, so a change in them needn't all be the coupling's."]}, "run_times": {"relaxation_and_ground_state": ["The learned potential PET-MAD, first guess at the structure, which DFT may not use (14 atoms): 14 s on 4 vCPUs (AMD EPYC).", "r²SCAN single point, 5 runs (14 atoms): from 12 s (5×5×5 k-mesh, light settings) to 28 s (7×7×7 k-mesh) on 4 vCPUs (AMD EPYC), summing to 1.8 min.", "r²SCAN relaxation (14 atoms, 5×5×5 k-mesh, 5 steps): 11 s on 16 vCPUs (AMD EPYC).", "r²SCAN single point with band energies, 2 runs (14 atoms, 192 k-points): 20 s (bands at 95 k-points) and 34 s (bands at 249 k-points) on 16 vCPUs (AMD EPYC).", "r²SCAN single point with band energies (14 atoms, 192 k-points, bands at 12 k-points): 23 s on 4 vCPUs (AMD EPYC).", "r²SCAN single point with density of states (14 atoms, 4×4×4 k-mesh, 8×8×8 k-mesh for the density of states): 11 s on 16 vCPUs (AMD EPYC).", "r²SCAN+SOC single point with density of states (14 atoms, 4×4×4 k-mesh, 8×8×8 k-mesh for the density of states): 38 s on 16 vCPUs (AMD EPYC).", "r²SCAN+SOC single point with band energies (14 atoms, 4×4×4 k-mesh, bands at 10 k-points): 24 s on 16 vCPUs (AMD EPYC).", "Together these used 47 vCPU-minutes."]}}